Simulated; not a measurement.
{"formula": "V7Ge", "space_group": "I4/mmm", "property": "surface energy and work function", "of": {"face": "(1 0 1)", "termination": "half a plane of Ge, with V at 0.52 Å beneath it as cut"}, "method": {"name": "r²SCAN on a slab", "program": "dft", "known_error": "In our r²SCAN tests on four faces of Fe and Ni, work functions were 0.25 to 1.0 eV too low, and Fe's mean surface energy matched measurement; other magnets' are untested."}, "notes": ["The slab was started in the crystal's magnetic order, and no other was tried at the face.", "The surface stress is rough: in our test on one face of a metal, it went from 0.8 to 1.9 N/m with the mesh and the thickness.", "The moments are sizes, for each element's outermost atoms, however deep those lie. Each is within a sphere whose radius is about 0.4 of its atom's shortest bond, so a change in that bond at the face changes the value by that alone.", "The cut leaves half of one plane on each side, and a face that ends in a whole plane can have very different values.", "The cut breaks 48.4 V–V (2.55 to 3.14 Å) and 26.1 V–Ge (2.63 to 3.02 Å) bonds per nm², for the two new faces together.", "The slab is bare and stoichiometric. A learned potential (PET-OMat) chose its cut and starting positions, from which r²SCAN relaxed it. A reconstruction may have been missed, and no other thickness was tried."], "caution": "The crystal's structure or ground state is in some doubt; see the notes after the results.", "structure": {"cell": {"a": 4.239, "c": 12.024}, "sites": [["V", "2a", 0, 0, 0], ["V", "4e", 0, 0, 0.2492], ["V", "8g", 0, 0.5, 0.1307], ["Ge", "2b", 0, 0, 0.5]], "relaxed_in": "r²SCAN", "starting_structure": "a calculated one from the Alexandria database", "slab": {"atoms": 64, "thickness_A": 16.1, "surface_cell": {"a": 6.71, "b": 8.43, "gamma": 71.7}}}, "values": {"surface_energy_J_per_m2": 2.47, "work_function_eV": 4.36, "tensile_surface_stress_averaged_over_directions_N_per_m": 1.6, "outer_atoms_move_out_from_slab_middle_A": {"Ge": -0.24}, "moment_within_spheres_of_topmost_atoms_μB": {"V": 1.77}, "their_moment_within_spheres_in_the_crystal_μB": {"V": 0.63}}, "ground_state": {"method": "r²SCAN", "program": "dft", "energy_above_hull_meV_per_atom": 55, "magnetic_order": "antiferromagnetic"}, "notes_on_the_results": {"notes": ["Another cut of this face gives 2.48 J/m², as the mean of its two sides.", "The remaining notes are on the crystal's structure and ground state.", "The crystal lies 55 meV per atom above another structure of this formula, one built by analogy with a form of V₆CrGe, in space group Pm-3.", "Only some starts reach its moments, and DFT often gives such a metal moments that the real one lacks, so this one's may not be real.", "In its magnetic order, a distortion strains the crystal by up to 0.6% and shifts atoms by up to 0.02 Å, which is averaged out in the structure that is given."]}, "run_times": {"this_property": ["The learned potential PET-OMat, first guess at the structure, which DFT may not use (16 atoms): 8 s on 4 vCPUs (AMD EPYC).", "The learned potential PET-OMat, screening and relaxations of candidate slabs, 3 runs (at most 96 atoms): from 47 s (1 face) to 3.0 min (11 faces) on 16 vCPUs, summing to 4.8 min.", "r²SCAN relaxation in a fixed cell, 4 runs (spin-polarised, cell with vacuum): from 2.3 min (32 atoms, 45 k-points, 5 steps) to 40 min (64 atoms, 30 k-points, 8 steps) on 16 vCPUs, summing to 64 min.", "r²SCAN single point, 8 runs (spin-polarised): from 72 s (16 atoms, 1,521 k-points) to 29 min (64 atoms, 45 k-points, cell with vacuum) on 16 vCPUs, summing to 71 min.", "Together these used 37 vCPU-hours.", "These runs were for 4 cuts of its faces together."]}}